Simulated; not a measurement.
{"formula": "Na3SmMn3O3(AsO4)3", "space_group": "P6_3/m", "property": "orbital make-up of the electronic states", "method": {"name": "r²SCAN+U (U = 1.7 eV on Mn), with Löwdin's projections of the states", "program": "our DFT code", "known_error": "In our tests on eleven compounds of Cr to Ni, VASP's U, which acts on other orbitals than our DFT code's, gave the d states 1 to 9 points more of the valence edge, in one made the lowest empty state another band's, and moved the d states' centre up by up to 0.4 eV and the anion's p down by up to 0.6 in the five where those were compared, while another choice of orbitals often changes a share by 10 to 60% of itself."}, "notes": ["Our DFT code projects the states on free atoms' orbitals, made orthogonal by Löwdin's method, and our own script averages over energy, so counts and shares are approximate.", "A shell's centre is the mean energy of the middle 80% of its filled states, over all its element's atoms, and its marks are the means around their 10% and 90% points. Its count includes its share of the bonds, so a formally empty shell has one too.", "What a shell has below the lowest energy that is counted, as in the 2s bands of N, O and F, is left out, so its count can be short.", "Energies are from the valence-band top, and states are counted down to −12 eV, or −17 for As 4s. A shell may have gaps between its marks, so its centre is a mean and needn't be a level. Weight in a distant band can pull a mark far out, and the centre too.", "The U lowers the filled states of the shell that it acts on and raises the empty ones, so these figures depend on its size.", "The shares of the highest filled and the lowest empty state are means over any states that are degenerate with them. Those within 0.3 eV can differ, since a flatter band nearby can outweigh that state.", "The rest of the states lies in shells that aren't named, such as most elements' outer s, or in no orbital, as between the atoms. Most metals' empty p shells aren't projected on, so their neighbours' counts and shares take in part of that weight.", "The d shell of Sm is wide enough to take in part of the neighbours' states, so its weight in the filled states can be too high.", "The remaining notes are on the crystal's structure and ground state.", "Sm is calculated as trivalent, with its 4f electrons held in the core, so their moment and levels are left out. Its PAW file is pslibrary's, regenerated with an added f projector that was set by agreement with VASP.", "Sm's empty 4f level may really lie below the conduction band, and narrow the gap.", "In our tests on oxides, the gap in r²SCAN with a U missed measured ones by 0.5 eV on average, and was about as often too wide as too narrow.", "r²SCAN+U can choose the wrong magnetic order, or give one to a crystal that really has none."], "caution": "The crystal's structure or ground state is in some doubt; see the notes after the results.", "structure": {"cell": {"a": 11.114, "c": 6.005}, "sites": [["Na", "6h", 0.1024, 0.2628, 0.25], ["Sm", "2c", "1/3", "2/3", 0.25], ["Mn", "6g", 0.5, 0, 0], ["As", "6h", 0.3993, 0.2134, 0.25], ["O", "6h", 0.0868, 0.6136, 0.25], ["O", "6h", 0.2294, 0.1532, 0.25], ["O", "6h", 0.4164, 0.0707, 0.25], ["O", "12i", 0.1754, 0.4837, 0.5199]], "relaxed_in": "r²SCAN+U (U = 1.7 eV on Mn)", "starting_structure": "a measured one from the Crystallography Open Database"}, "values": {"filled_shells": {"Sm 5d": {"electrons_per_atom": 1.1, "centre_eV": -4.31, "lower_mark_eV": -7.3, "upper_mark_eV": -1.9}, "Mn 3d": {"electrons_per_atom": 4.9, "centre_eV": -3.62, "lower_mark_eV": -5.9, "upper_mark_eV": -0.9}, "As 4s": {"electrons_per_atom": 0.5, "centre_eV": -9.71, "lower_mark_eV": -9.9, "upper_mark_eV": -7.9}, "As 4p": {"electrons_per_atom": 1.2, "centre_eV": -6.06, "lower_mark_eV": -7.0, "upper_mark_eV": -3.6}, "O 2p": {"electrons_per_atom": 5.0, "centre_eV": -3.66, "lower_mark_eV": -6.8, "upper_mark_eV": -1.7}}, "shares_within_0.3_eV_of_the_valence_band_top_percent": {"O 2p": 49, "Mn 3d": 46, "As 4p": 1, "the rest": 4}, "shares_within_0.3_eV_of_the_conduction_band_bottom_percent": {"Mn 3d": 52, "O 2p": 36, "Sm 5d": 1, "As 4s": 1, "As 4p": 1, "the rest": 9}, "shares_of_the_highest_filled_state_percent": {"O 2p": 52, "Mn 3d": 45, "the rest": 2}, "shares_of_the_lowest_empty_state_percent": {"Mn 3d": 53, "O 2p": 34, "As 4p": 1, "As 4s": 1, "Sm 5d": 1, "the rest": 10}, "other_spins_edge_below_the_valence_band_top_eV": 1.41, "other_spins_edge_above_the_conduction_band_bottom_eV": 1.47, "top_and_bottom_have_opposite_spins": false}, "ground_state": {"method": "r²SCAN+U", "program": "our DFT code", "energy_above_hull_meV_per_atom": 0, "magnetic_order_without_4f_moments": "ferromagnetic"}, "notes_on_the_results": {"notes": ["The remaining notes are on the crystal's structure and ground state.", "The electrons with a U may settle in several states, and this is the lowest that a search found in this cell."]}, "run_times": {"this_property": ["Our DFT code, r²SCAN+U single point with density of states (50 atoms, 36 k-points, 324-point k-mesh for the density of states, spin-polarised): 2.7 min on 16 vCPUs (AMD EPYC)."]}}